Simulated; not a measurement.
{"formula": "Cu5Au6Si", "space_group": "Immm", "property": "electric field gradients and quadrupole couplings", "method": {"name": "r²SCAN", "program": "dft", "known_error": "These runs use's own PAW data, which differ from the ground state's."}, "notes": ["The gradients are for atoms at rest. Vzz is the tensor's principal value of largest size. A coupling is the size of eQVzz/h, for the isotope's tabulated quadrupole moment Q (Stone, IAEA, INDC(NDS)-0833, 2021). A site's number counts its element's sites in the structure's order.", "Spin–orbit coupling is left out, which can move the gradients at and beside Au. In our tests it moved some heavy elements' by next to nothing, and Bi's in Bi₂Se₃ by over half."], "caution": "Some of these results are doubtful; see the notes after them.", "structure": {"cell": {"a": 4.282, "b": 6.427, "c": 12.815}, "sites": [["Cu", "2a", 0, 0, 0], ["Cu", "4i", 0, 0, 0.3218], ["Cu", "4j", 0.5, 0, 0.1662], ["Au", "4h", 0, 0.2413, 0.5], ["Au", "8l", 0, 0.2559, 0.163], ["Si", "2d", 0.5, 0, 0.5]], "relaxed_in": "r²SCAN", "starting_structure": "a calculated one from the Alexandria database"}, "values": {"sites": {"Cu1": {"Vzz_1e21_V_per_m2": 1.23, "asymmetry": 0.63, "isotope": "63Cu", "quadrupole_coupling_size_MHz": 6.56, "highest_NQR_line_MHz": 3.49}, "Cu2": {"Vzz_1e21_V_per_m2": 0.86, "asymmetry": 0.6, "isotope": "63Cu", "quadrupole_coupling_size_MHz": 4.57, "highest_NQR_line_MHz": 2.42}, "Cu3": {"Vzz_1e21_V_per_m2": null}, "Au1": {"Vzz_1e21_V_per_m2": 4.72, "asymmetry": 0.48, "Vzz_axis": "along b", "isotope": "197Au", "quadrupole_coupling_size_MHz": 62.4, "highest_NQR_line_MHz": 32.4}, "Au2": {"Vzz_1e21_V_per_m2": 2.4, "asymmetry": 0.46, "Vzz_axis": "at 29° to its shortest bond (to Cu)", "isotope": "197Au", "quadrupole_coupling_size_MHz": 31.8, "highest_NQR_line_MHz": 16.4}, "Si": {"Vzz_1e21_V_per_m2": -0.36, "asymmetry": 0.69}}}, "ground_state": {"method": "r²SCAN", "program": "dft", "energy_above_hull_meV_per_atom": 48, "magnetic_order": "none"}, "notes_on_the_results": {"notes": ["In 10²¹ V/m², Vzz comes out as −0.16 (asymmetry 0.80) at Cu3. That isn't given as a value, since it changes much with the k-points.", "At Au1, a coarser mesh of k-points changes the gradient by 11%.", "At Au2, a coarser mesh of k-points changes the gradient by 16%.", "By Löwdin's projections in the DFT code, Au1's d orbitals hold 9.70 electrons, and dxy + dx²−y² − (dxz + dyz)/2 − dz² is 0.00, with z along the axis of Vzz; Au2's d orbitals hold 9.73 electrons, and dxy + dx²−y² − (dxz + dyz)/2 − dz² is +0.03, with z along the axis of Vzz. These counts move charge from anions to cations, so they compare only between sites with like neighbours, and to about 0.03 electron. A positive imbalance makes Vzz more positive, but uneven p orbitals, which aren't counted, often outweigh it.", "The gradient at Au1 and Au2 is less sure than the known error says. Those of linear gold(I) were 11 to 38% too small, and those of square-planar gold(III) up to 1.9 mm/s off, most of all where the measured one is near zero.", "At Cu1, Cu2 and Si, a coarser mesh of k-points may change the gradient by up to a quarter, or by 0.04 × 10²¹ V/m² where it is small.", "Where the asymmetry is near 1, Vzz's sign and axis say little."]}, "run_times": {"this_property": ["r²SCAN single point with electric field gradients (12 atoms, 1,080 k-points): 70 s on 4 vCPUs (Intel Xeon).", "r²SCAN single point with electric field gradients on a coarser k-mesh as a check (12 atoms, 480 k-points): 22 s on 4 vCPUs (Intel Xeon).", "r²SCAN single point (12 atoms, 480 k-points): 47 s on 4 vCPUs (AMD EPYC).", "Together these used 9.3 vCPU-minutes."]}}